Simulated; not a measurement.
{"formula": "BeS", "space_group": "R3m", "property": "point defect", "of": {"defect": "interstitial S"}, "method": {"name": "r²SCAN supercell at one k-point, searched from several starting structures in PBEsol, corrected for its size, and set against HSE06's band edges", "program": "VASP 6.6.1, with our DFT code for the band edges and the permittivity, and pydefect 0.10.1 for the correction", "known_error": "This sort of defect wasn't checked systematically, but donors' levels deeper than 0.1 eV were 0.4 eV from measured ones on average, and anion vacancies' 0.6 eV; formation energies were 0.5 eV off for Schottky and Frenkel pairs, nearly all in halides, and a like calculation of neutral oxygen vacancies was 0.8 eV off."}, "notes": ["Only its likeliest places were calculated, so a lower one may have been missed. Only the nearest neighbours are listed, so longer bonds may be left out.", "The remaining notes are on the crystal's structure and ground state.", "The gap in r²SCAN is typically 20 to 30% too narrow, by our tests."], "caution": "Some of these results are doubtful; see the notes after them.", "structure": {"cell": {"a": 3.442, "c": 168.76}, "sites": [["Be", "3a", 0, 0, 0], ["Be", "3a", 0, 0, 0.0334], ["Be", "3a", 0, 0, 0.0668], ["Be", "3a", 0, 0, 0.1168], ["Be", "3a", 0, 0, 0.1668], ["Be", "3a", 0, 0, 0.2167], ["Be", "3a", 0, 0, 0.2667], ["Be", "3a", 0, 0, 0.3167], ["Be", "3a", 0, 0, 0.3834], ["Be", "3a", 0, 0, 0.4335], ["Be", "3a", 0, 0, 0.4834], ["Be", "3a", 0, 0, 0.5334], ["Be", "3a", 0, 0, 0.5834], ["Be", "3a", 0, 0, 0.6334], ["Be", "3a", 0, 0, 0.6834], ["Be", "3a", 0, 0, 0.7501], ["Be", "3a", 0, 0, 0.8001], ["Be", "3a", 0, 0, 0.8501], ["Be", "3a", 0, 0, 0.9001], ["Be", "3a", 0, 0, 0.95], ["S", "3a", 0, 0, 0.0125], ["S", "3a", 0, 0, 0.0459], ["S", "3a", 0, 0, 0.0793], ["S", "3a", 0, 0, 0.1293], ["S", "3a", 0, 0, 0.1793], ["S", "3a", 0, 0, 0.2292], ["S", "3a", 0, 0, 0.2792], ["S", "3a", 0, 0, 0.3292], ["S", "3a", 0, 0, 0.396], ["S", "3a", 0, 0, 0.446], ["S", "3a", 0, 0, 0.4959], ["S", "3a", 0, 0, 0.5459], ["S", "3a", 0, 0, 0.5959], ["S", "3a", 0, 0, 0.6458], ["S", "3a", 0, 0, 0.6959], ["S", "3a", 0, 0, 0.7626], ["S", "3a", 0, 0, 0.8126], ["S", "3a", 0, 0, 0.8626], ["S", "3a", 0, 0, 0.9126], ["S", "3a", 0, 0, 0.9625]], "relaxed_in": "r²SCAN", "starting_structure": "a guess, made by putting other elements into another crystal's structure, and relaxing or resizing it with learned potentials"}, "values": {"stable_charges": null, "transition_levels": null, "formation_energy_with_fermi_level_at_valence_band_top_eV": null, "formation_energy_with_fermi_level_in_mid_gap_eV": null}, "ground_state": {"method": "r²SCAN", "program": "our DFT code", "energy_above_hull_meV_per_atom": 0, "magnetic_order": "none"}, "notes_on_the_results": {"notes": ["Charges from +2 to −2 were calculated, in a supercell of 640 atoms whose images lie 13.8 Å apart. There, at one mean-value k-point, away from Γ, VASP relaxed 17 defect structures with PBEsol, and then, with r²SCAN, the best at each charge that the defect held. A relaxation stops, often at its first step in the second functional, once it is predicted to gain under 4 meV more in the first or 8 meV in the second, and that gain is counted. One that runs out of steps may have up to 50 meV left. The size correction (after Kumagai and Oba) uses a static permittivity of 7.1.", "The band edges are HSE06's, by our DFT code, 4.1 eV apart. Aligned by the mean electrostatic potential, HSE06's valence-band top lies 0.45 eV below r²SCAN's, and its conduction-band bottom 0.04 eV above r²SCAN's, whose gap is 3.61 eV with the supercell's settings. Unless it is said below, a deep level stays put while those edges move, so its depth changes by that edge's shift.", "The defect's levels aren't settled, since at a charge of +2, +1, 0 and −2 a run didn't finish or didn't settle.", "The study goes on without counting those runs of the defect, so none of the numbers below is settled. That leaves no calculated state at a charge of +2, +1 and −2, though one there may be stable. It may lie far lower, so any formation energy below may be far too high, and any charge beyond those that were calculated is a guess. The states that are counted give no level in the gap.", "At a charge of 0, it has 1 S at 1.94 Å and 2 Be at 2.01 Å, and one S atom has moved 1.0 Å away from it.", "Formation energy, not settled: 3.68 eV with the Fermi level in mid-gap (3.68 eV at the valence-band top and 3.68 eV at the conduction-band bottom), under the conditions of growth that favour the defect most, with a chemical potential, counted from the element at 0 K, of 0.00 eV for S, in equilibrium with elemental S. Under the conditions that favour it least, it costs 2.44 eV more.", "At a charge of +2, 0 and −2 at least one starting structure didn't settle, or rearranged the whole cell, and is left out.", "Another form of this crystal is 1 meV per atom lower, so this one may be unstable to a distortion that this supercell can't hold."]}, "run_times": {"this_property": ["Our DFT code, r²SCAN single point (40 atoms, 49 k-points): 8 s on 16 vCPUs (Intel Xeon).", "Our DFT code, HSE06 single point with band energies (40 atoms, 49 k-points, bands at 1 k-point): 2.0 min on 32 vCPUs (Intel Xeon).", "Our DFT code, r²SCAN single point with band energies (40 atoms, 100 k-points, bands at 4 k-points): 27 s on 16 vCPUs (Intel Xeon).", "Our DFT code, r²SCAN DFPT Γ-point phonons, permittivity and Born charges with their ground state (40 atoms, 49 k-points, 240-point k-mesh for the field's response in a reduced basis): 77 min on 16 vCPUs (Intel Xeon).", "pydefect, finite-size charge corrections, 2 runs: 9 s each on 4 vCPUs (AMD EPYC).", "Its runs, timed or not, include those on the perfect crystal, and any on an element, but not those behind its hull of competing phases."]}}